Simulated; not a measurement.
{"formula": "Ni2P", "space_group": "Pnma", "property": "optical response and colour of a metal", "method": {"name": "r²SCAN", "program": "dft", "known_error": "In our tests on 21 metals, its reflectance near 633 nm missed the measured one by 4 percentage points in the median, but by 19 to 28 in copper, TiN and AuAl₂, and in an earlier test by 38 in VN."}, "notes": ["The spectrum is that of independent particles, without local fields or spin–orbit coupling. The free electrons' damping isn't calculated, but taken as 0.1 eV. The transitions between bands are smeared by 0.1 eV, and their lifetimes, which would smooth peaks and dips, are left out.", "A reflectance is a flat surface's at normal incidence, and the colour is that of its mirror reflection in daylight. They and ε are means over polarisations. The film is free-standing and has that mean ε, and the sunlight is AM1.5G. The sphere is far smaller than the wavelength, and a value for a range is a mean over photon energy.", "The lowest plasmon is taken as the first energy at which ε₁ rises through zero with an ε₂ under 2, or under 5 if that zero is sharp. The strongest peak of energy loss can lie far higher. Over 8 eV ε₁ often grazes zero, so the plasmon can be many eV wide, and another zero could have counted. Its energy hasn't been tested against measurement."], "caution": "The crystal's structure or ground state is in some doubt; see the notes after the results.", "structure": {"cell": {"a": 5.714, "b": 3.485, "c": 6.616}, "sites": [["Ni", "4c", 0.0278, 0.25, 0.1613], ["Ni", "4c", 0.1402, 0.25, 0.5636], ["P", "4c", 0.2509, 0.25, 0.8761]], "relaxed_in": "r²SCAN", "starting_structure": "a calculated one from the Open Quantum Materials Database"}, "values": {"unscreened_plasma_energy_of_free_electrons_eV": 4.0, "least_unscreened_plasma_energy_over_polarisations_eV": 3.66, "polarisation_of_plasmon_and_onset": "along b", "lowest_plasmon_eV": 21.3, "interband_onset_eV": null, "reflectance_percent": {"450 nm": 44, "550 nm": 49, "633 nm": 52, "650 nm": 53}, "permittivity_at_633_nm": {"ε1": -0.57, "ε2": 17}, "interband_ε2": {"0.5 eV": 55, "0.75 eV": 23, "1 eV": 21, "1.25 eV": 23, "1.5 eV": 21, "2 eV": 17, "3 eV": 11, "5 eV": 7.3}, "plasmonic_quality_−ε1/ε2_at_633_nm": 0.03, "colour_CIELAB": {"L*": 76, "a*": 0, "b*": 5, "C*": 5}, "sunlight_absorbed_by_an_opaque_piece_percent": 45, "daylight_through_a_10_nm_film_percent": 29, "width_of_hyperbolic_range_eV": 0.0, "absorption_of_a_small_sphere_in_water_um2_per_um3": {"400 to 700 nm": 17, "700 to 1350 nm": 6.2}, "mean_interband_ε2_from_800_to_2500_nm": 25}, "ground_state": {"method": "r²SCAN", "program": "dft", "energy_above_hull_meV_per_atom": 55, "magnetic_order": "none"}, "notes_on_the_results": {"notes": ["The free electrons' plasma energy is 4.00 eV (3.9 along a, 4.4 along b and 3.7 along c). The plasmon is given for light polarised along b, where the crystal conducts best. That polarisation's ε₁ first rises through zero at 2.01 eV, but with an ε₂ of 12 that is too damped to count as a plasmon. The lowest zero that is sharp, or has little loss, is the plasmon at 21.30 eV.", "For light polarised along b, the ε₂ of the transitions between bands is already over 1 at 0.3 eV, the lowest energy that is looked at, so no onset is given. A clear window, in which it stays under 1 just above the plasmon, is looked for only where the plasmon lies under 5 eV.", "At 633 nm, by axis, ε is −3.7 + 19i along a, −0.71 + 13i along b and 2.7 + 19i along c. Depending on the polarisation, it reflects 57% along a, 48% along b and 50% along c, a contrast of 9 points.", "The absorption of a small sphere of it in water has no strong, clear peak between 0.5 and 5 eV, but rises to 56 μm² per μm³ by 5 eV. The sphere's plasmon needs ε₁ near −3.5 and a small ε₂.", "From 1.02 eV to 2.59 eV, ε₁ is negative for one polarisation and positive for another, and that is the widest of several such stretches. But to count as hyperbolic it has to be larger in size than ε₂ in both, and no such range is 0.05 eV wide. Within that stretch it comes nearest at 1.52 eV, where ε is 6.0 + 23i along a, −4.9 + 19i along b and 2.0 + 21i along c.", "The remaining notes are on the crystal's structure and ground state.", "The crystal lies 55 meV per atom above another structure of this formula, one from Alexandria in space group Fm-3m.", "Another structure of this formula, a measured one (COD 1537576) in space group P-62m, lies 22 meV per atom below the crystal."]}, "run_times": {"this_property": ["r²SCAN single point with independent-particle optics (12 atoms, 450 k-points, 225-point k-mesh for the optics, 168 bands, k·p interpolation between the k-points): 4.1 min on 4 vCPUs (Intel Xeon)."]}}